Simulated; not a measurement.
{"formula": "Cs2Cu3HgF12", "space_group": "C2/m", "property": "band gap", "method": {"name": "HSE06, without phonons or spin–orbit coupling", "program": "dft", "known_error": "In our tests HSE06 and r²SCAN disagreed on which magnets are half-metals, as on Co₂MnSi and Co₂FeSi, and we have no test of one spin's gap against measurement."}, "notes": ["HSE06 exaggerates a metal's splitting of the spins, and can make a half-metal of one that really has no such gap, or no moments.", "The calculation keeps the crystal's symmetry, so it could miss a gap that needs orbitals or charges to order, or atoms to pair.", "The remaining notes are on the crystal's structure and ground state.", "Without a U, r²SCAN can turn an insulating oxide or halide with moments into a metal.", "r²SCAN can give a metal moments that are too large, or that the real one lacks, and can choose the wrong order."], "caution": "The crystal's structure or ground state is in some doubt; see the notes after the results.", "values": {"band_gap_eV": 0.0, "gap_of_one_spin_eV": 1.9}, "structure": {"cell": {"a": 12.643, "b": 7.433, "c": 7.273, "beta": 124.76}, "sites": [["Cs", "4i", 0.3837, 0, 0.6608], ["Cu", "2a", 0, 0, 0], ["Cu", "4e", 0.25, 0.25, 0], ["Hg", "2c", 0, 0, 0.5], ["F", "4i", 0.0992, 0, 0.3123], ["F", "4i", 0.3037, 0, 0.0309], ["F", "8j", 0.1041, 0.1914, 0.0007], ["F", "8j", 0.149, 0.2262, 0.6844]], "relaxed_in": "r²SCAN", "starting_structure": "a calculated one from the Alexandria database"}, "ground_state": {"method": "r²SCAN", "program": "dft", "energy_above_hull_meV_per_atom": 0, "band_gap_eV": 0.0, "band_gap_with_spin_orbit_eV": 0.0, "magnetic_order": "ferrimagnetic", "kind_of_order_is_decided_in_this_method": false}, "notes_on_the_results": {"notes": ["The bands touch, cross or nearly do, so any gap is under 0.05 eV.", "The band edges aren't followed once the gap has closed, so how far the bands overlap or have crossed is unknown.", "It is a half-metal in HSE06: the majority spin has a gap of 1.90 eV, with the Fermi level about 1.7 eV above the gap's lower edge.", "In r²SCAN it isn't a half-metal.", "The remaining notes are on the crystal's structure and ground state.", "The crystal's relaxation began in space group R-3m with 18 atoms in the primitive cell, and didn't keep that symmetry.", "The magnetic order is undecided, since the lowest states are too close to rank with confidence.", "A non-collinear magnetic order, of which none was calculated, is likely to be lower.", "The ground state's Fermi level lies about 0.5 eV above a gap of about 0.3 eV, with 1 electron between them for every 18 atoms."]}, "run_times": {"this_property": ["HSE06 single point with band energies, 2 runs (18 atoms, 60 k-points, bands at 6 k-points, spin-polarised): 2.0 to 3.0 min each on 16 vCPUs (Intel Xeon).", "PBEsol+U single point, 2 runs (18 atoms, 2×2×2 k-mesh, spin-polarised): 14 to 17 s each on 4 vCPUs (Intel Xeon).", "PBEsol+U search for the lowest filling of the orbitals (18 atoms, 2×2×2 k-mesh, spin-polarised, light settings): 86 s on 4 vCPUs (Intel Xeon).", "Together these used 88 vCPU-minutes."]}}